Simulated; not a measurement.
{"formula": "ZnMnAsO6", "space_group": "P-31c", "property": "plasma frequency and Fermi velocity", "method": {"name": "r²SCAN+U (U = 1.7 eV on Mn)", "program": "The DFT code and BoltzTraP2 26.3.1", "known_error": "In our tests on 28 metals, its plasma frequencies missed the measured ones by 13% in the median and were mostly too high, most of all in the magnets Fe and FeSn, at 1.7 and 2.6 times the measured."}, "notes": ["BoltzTraP2 interpolated the bands from 2340 irreducible k-points. The sums over the Fermi surface are at 300 K, without spin–orbit coupling. The plasma frequency is Drude's, unscreened. All electrons are taken to have one mean free path λ, which isn't calculated. Correlations that make electrons heavier are left out.", "These figures depend on the U, and this method can leave a real Mott insulator metallic.", "These are the figures of the magnetic order that is given, and can change much with that order.", "The remaining notes are on the crystal's structure and ground state.", "r²SCAN+U can choose the wrong magnetic order, or give one to a crystal that really has none."], "caution": "The crystal's structure or ground state is in some doubt; see the notes after the results.", "structure": {"cell": {"a": 4.853, "c": 8.722}, "sites": [["Zn", "2b", 0, 0, 0], ["Mn", "2c", "1/3", "2/3", 0.25], ["As", "2d", "2/3", "1/3", 0.25], ["O", "12i", 0.0088, 0.3633, 0.6352]], "relaxed_in": "r²SCAN+U (U = 1.7 eV on Mn)", "starting_structure": "a calculated one from the Alexandria database"}, "values": {"plasma_frequency_eV": 1.54, "rms_fermi_velocity_1e5_m_per_s": 1.42, "resistivity_times_mean_free_path_1e-16_ohm_m2": 32.5, "lowest_plasma_frequency_eV": 1.0, "highest_plasma_frequency_eV": 2.26, "resistivity_times_mean_free_path_along_best_axis_1e-16_ohm_m2": 15.7, "resistivity_times_mean_free_path_along_worst_axis_1e-16_ohm_m2": 70.0, "spin_polarisation_of_current_percent": 100}, "ground_state": {"method": "r²SCAN+U", "program": "dft", "energy_above_hull_meV_per_atom": 101, "magnetic_order": "ferromagnetic"}, "notes_on_the_results": {"notes": ["The plasma frequency is 1.00 eV in the ab plane and 2.26 along c, with a root mean square of 1.54.", "The resistivity times λ is 70.0 × 10⁻¹⁶ Ω m² in the ab plane and 15.7 along c, with a harmonic mean of 32.5.", "The mean plasma frequency is 1.54 eV for the majority spin and 0.00 eV for the minority spin, which add in squares. In these sums the two spins have 0.45 and 0.00 states per eV and atom. With one relaxation time, the current's spin polarisation is 100%, in favour of the majority spin.", "The remaining notes are on the crystal's structure and ground state.", "The crystal comes out as a metal with its U, which suits insulators: a U favours moments, and an order of charges or orbitals that would open a gap can be missed."]}, "run_times": {"this_property": ["r²SCAN+U single point with band energies, 14 runs (18 atoms, 600 k-points, spin-polarised): from 20 s (bands at 72 k-points) to 47 s (bands at 320 k-points) on 16 vCPUs (AMD EPYC), summing to 9.1 min.", "BoltzTraP2, band interpolation and Boltzmann transport, 5 runs (18 atoms): from 5 s (9 bands, 72 irreducible k-points) to 49 s (9 bands, 2,340 irreducible k-points) on 4 vCPUs (AMD EPYC), summing to 75 s.", "Together these used 2.5 vCPU-hours."]}}